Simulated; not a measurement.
{"formula": "CrNiIr2", "space_group": "I4/mmm", "property": "magnetic ground state among collinear orders", "method": {"name": "r²SCAN", "program": "dft", "known_error": "On metals of V to Ni other than oxides and halides in our tests, it told rightly whether a magnet has a net moment or is an antiferromagnet in 82 of 96, made strong magnets' net moments 14% too large on average, and gave moments to 13 of 22 that have no magnetic order. Its competing phases and elements may have used any of our builds. Put on one zero, their energies agreed within 0.13 meV per atom in nine of ten, but about one magnetic run in fifty ended in another state."}, "notes": ["The moments are spins alone, and a site's is that within a sphere whose radius is about 0.4 of its atom's shortest bond.", "The values with spin–orbit coupling rest on a further run, with no atom moved and the spins started along c. All the others leave it out.", "The polarisation is averaged over about 0.1 eV.", "Moments that are too large can reverse the polarisation's sign, as they do in iron.", "r²SCAN puts the magnetic metals Cr, Fe and Co too low in energy beside many of their compounds, so one that has been made can seem unstable, most of all where that element is among its competing phases.", "In our tests r²SCAN made most magnetic metals' net moments too large, a few by over half. A weak moment can be several times too large, and even a large one may not be real."], "caution": "Some of these results are doubtful; see the notes after them.", "values": {"magnetic_order": "ferrimagnetic", "kind_of_order_is_decided_in_this_method": false, "net_moment_μB_per_formula_unit": 0.48, "magnetisation_T": 0.11, "site_moments_μB": {"Cr": 2.12, "Ni": -0.82, "Ir": -0.47}, "spin_polarisation_at_fermi_level_percent": 52, "with_spin_orbit": {"sizes_of_spin_moments_μB": {"Cr": 2.11, "Ni": 0.78, "Ir": 0.45}, "net_spin_moment_μB_per_formula_unit": 0.54}, "without_it_on_the_same_k_points": {"sizes_of_spin_moments_μB": {"Cr": 2.11, "Ni": 0.82, "Ir": 0.47}, "net_spin_moment_μB_per_formula_unit": 0.47}, "list_of_orders": [{"order": "the ground state's order (spins opposed in all of the Cr–Ni pairs at 2.67 Å, none of the Cr–Cr pairs at 3.78 Å and none at 4.51 Å)", "energy_meV_per_magnetic_atom": 0}, {"order": "spins opposed in none of the Cr–Cr pairs at 3.78 Å and all at 4.51 Å (0.1 μB on Ni)", "energy_meV_per_magnetic_atom": 0.3}, {"order": "spins opposed in half of the Cr–Ni pairs at 2.67 Å, all of the Cr–Cr pairs at 3.78 Å and half at 4.51 Å", "energy_meV_per_magnetic_atom": 21}]}, "structure": {"cell": {"a": 3.779, "c": 7.27}, "sites": [["Cr", "2a", 0, 0, 0], ["Ni", "2b", 0, 0, 0.5], ["Ir", "4d", 0, 0.5, 0.25]], "relaxed_in": "r²SCAN", "starting_structure": "a calculated one from the Alexandria database"}, "ground_state": {"method": "r²SCAN", "program": "dft", "energy_above_hull_meV_per_atom": 79}, "notes_on_the_results": {"notes": ["By their coarse meshes of k-points, the list's energies can be several meV off.", "The magnetic order is undecided, since the lowest states are too close to rank with confidence. One of them has opposed spins and no net moment, and the values are for another. Spins are opposed in all of the Cr–Ni pairs at 2.67 Å and in all at 3.64 Å.", "This is the lowest state found from 16 collinear starts. The list's distances and energies, per Cr or Ni atom, are from rougher runs with fewer k-points, on the structure relaxed from parallel spins. Some spins of a parallel start turned over by themselves, so there is no relaxed parallel state to compare with. The list leaves out further states, from +68 up."]}}